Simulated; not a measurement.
{"formula": "Ba2Ag(BO3)2", "space_group": "C2/m", "property": "refractive index and optical absorption", "method": {"name": "r²SCAN by independent particles, moved to HSE06's gap, without excitons, local fields, phonons or spin–orbit coupling", "program": "dft", "known_error": "We have no test on magnets, and in our tests on 54 other crystals with direct gaps over 1.2 eV, it missed the refractive index measured below the gap by 3% on average."}, "notes": ["The onsets share the error of HSE06's gap. We have no test on such magnets, and in our tests on 44 magnetic insulators of 3d metals HSE06 missed the measured gap by 0.7 eV on average.", "The remaining notes are on the crystal's structure and ground state.", "r²SCAN can choose the wrong magnetic order, or give one to a crystal that really has none."], "caution": "Some of these results are doubtful; see the notes after them.", "structure": {"cell": {"a": 10.589, "b": 5.175, "c": 6.362, "beta": 115.41}, "sites": [["Ag", "2a", 0, 0, 0], ["Ba", "4i", 0.1963, 0, 0.7003], ["B", "4i", 0.4809, 0, 0.2366], ["O", "4i", 0.3404, 0, 0.1605], ["O", "8j", 0.0594, 0.2729, 0.2813]], "relaxed_in": "r²SCAN", "starting_structure": "a calculated one from the Alexandria database"}, "values": {"refractive_index_at_long_wavelengths": 2.23, "electronic_permittivity": 5.27, "refractive_index_at_589_nm": 3.29, "refractive_index_at_589_nm_by_polarisation": {"along b": 6.1, "at 3° from a": 1.8, "nearly perpendicular to the ab plane": 1.99}, "birefringence_at_long_wavelengths": 1.219, "birefringence_at_589_nm": 4.302, "abbe_number": null, "onset_of_direct_absorption_at_1_per_μm_eV": 2.06, "onset_above_band_gap_eV": 0.02, "onset_of_direct_absorption_at_10_per_μm_eV": 2.06, "direct_absorption_at_589_nm_per_μm": 62, "efficiency_of_an_ideal_solar_cell_0.5_μm_thick_by_direct_absorption_percent": 20.7}, "ground_state": {"method": "r²SCAN", "program": "dft", "energy_above_hull_meV_per_atom": 0, "magnetic_order": "antiferromagnetic"}, "notes_on_the_results": {"notes": ["Every transition is moved up by 1.40 eV, which makes the least direct gap 2.06 eV, as in HSE06. That is also its band gap, to within 0.02 eV.", "The transition across r²SCAN's least direct gap is weak: its Kane energy 2|p|²/m is 0.83 eV, as a mean over polarisations. No transition at that point up to 3.0 eV higher has a mean Kane energy of 1 eV. But absorption is strong just above that gap, so the transition across the least direct gap doesn't describe the edge.", "Some polarisation reaches 1 per μm at 2.06 eV, and at 2.96 eV all of them do, a spread of 0.90 eV. The first polarisation lies along b and the last at 39° from a, 54° apart. In between, the strongest absorption falls back to 0.30 per μm, at 2.80 eV.", "Up to 9 eV, the mean ε₂, smoothed, has peaks of 19 at 2.1 eV, 1.0 at 3.2 eV, 1.1 at 3.8 eV and 1.6 at 4.9 eV.", "Light of 589 nm lies above the direct gap, so the index there is the real part of a complex one, which we haven't tested and which can change fast with the wavelength. The mean index doesn't rise from 656 nm to 486, where it is 3.14 and 1.48, so it has no Abbe number.", "The mean indices, the absorption, its onsets and the efficiency are from n and k averaged over the three principal polarisations, whose permittivities are the eigenvalues of the complex tensor. The electronic permittivity is the mean of those eigenvalues in the static limit, and so needn't be the mean index squared. At 589 nm the three polarisations have indices of 1.80, 1.98 and 6.10, and coefficients 4πk/λ of 0.23, 1.1 and 184 per μm. The onsets that are given for single polarisations are for linear ones, which needn't be these. Where the polarisations differ much, a real film or powder can be far from their mean, depending on its grains' size and orientation. Strong transitions at lower photon energies push at least one polarisation's ε₁ near or below zero there. Local fields and those transitions' lifetimes would move and weaken that resonance, so the values at this wavelength are only rough.", "Sunlight (AM1.5G) offers 13.8 mA/cm² above the band gap of 2.04 eV, of which a film 500 nm thick on a mirror, with no reflection at its front, absorbs 12.9. With only the radiative loss of a perfect absorber with that gap, a film's efficiency would be 20.7%. That is as uncertain as the absorption near the edge.", "At photon energies where a polarisation has a negative ε₁ and an ε₂ under 0.05, it reflects light and hardly absorbs it, so its k counts as zero in the absorption, the onsets and the efficiency.", "The shift exceeds the gap that it corrects, so the strength of the absorption near the edge is uncertain. Where that absorption is strong, the index is uncertain too, even at long wavelengths. In a magnet one shift for all transitions is crude, and those within an ion's own shell, which colour many such crystals, are missing. Local fields, which are strong in a molecule or a molecular ion, would lower the index most along its bonds, and can halve the birefringence.", "The remaining notes are on the crystal's structure and ground state.", "Without a U, the gap in r²SCAN of a compound with moments on an open d shell can be several times too narrow."]}, "run_times": {"this_property": ["HSE06 single point with band energies (22 atoms, 24 k-points, bands at 10 k-points, spin-polarised): 79 s on 16 vCPUs (AMD EPYC).", "r²SCAN single point with independent-particle optics, 2 runs (22 atoms, 140 k-points, spin-polarised): 66 s (1 k-point for the optics, 49 empty bands) and 88 min (87 empty bands) on 16 vCPUs (AMD EPYC).", "Together these used 24 vCPU-hours."]}}